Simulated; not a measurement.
{"formula": "YAu2", "space_group": "I4/mmm", "property": "shifts of the vibrations at Γ with pressure", "method": {"name": "harmonic modes at Γ, from force constants by perturbation theory in r²SCAN, in cells with 2% less and more volume, with the shape and atoms relaxed", "program": "The DFT code, with our own scripts for the modes and their slopes", "known_error": "In our only test on a metal, Sb, the slope was nearly twice the measured one, while in 14 insulators without moments, half of 62 measured slopes, all under 10 cm⁻¹ per GPa, were met within 0.4."}, "notes": ["A Grüneisen parameter is −d ln ν/d ln V, and a slope is that times the frequency over the bulk modulus, both at zero pressure and 0 K.", "In our tests, two codes' Grüneisen parameters differed by up to 0.15 for lines above 170 cm⁻¹, and mostly by up to 0.4 for those from 90 to 150, and none under 90 was compared. For a line near 90 cm⁻¹ that pressure softens fast, they were −5.9 and −4.4.", "In our tests on 20 non-magnetic metals in r²SCAN, 1.5 times the k-points along each axis changed the highest line's Grüneisen parameter by 3% or less in 18, and by 10 and 14% in the other two.", "The k-points can move a metal's low modes far: in our tests a denser mesh raised one by half in one metal, and made a large imaginary one real in another.", "The values leave out spin–orbit coupling."], "caution": "Some of these results are doubtful; see the notes after them.", "structure": {"cell": {"a": 3.727, "c": 9.014}, "sites": [["Y", "2a", 0, 0, 0], ["Au", "4e", 0, 0, 0.3347]], "relaxed_in": "r²SCAN", "starting_structure": "a calculated one from the Materials Project"}, "values": {"highest_mode_slope_cm-1_per_GPa": 3.2, "highest_mode_gruneisen_parameter": 2.1, "least_gruneisen_parameter_of_modes_from_50_cm-1": 1.7, "modes": [{"frequency_cm-1": 73, "symmetry": "Eg", "allowed_in": "Raman", "gruneisen_parameter": 4.0, "slope_cm-1_per_GPa": 2.7, "kinetic_energy_and_motion": "Au 100%"}, {"frequency_cm-1": 108, "symmetry": "A1g", "allowed_in": "Raman", "gruneisen_parameter": 1.7, "slope_cm-1_per_GPa": 1.7, "kinetic_energy_and_motion": "Au 100%"}, {"frequency_cm-1": 138, "symmetry": "Eu", "allowed_in": "infrared", "gruneisen_parameter": 2.3, "slope_cm-1_per_GPa": 3.0, "kinetic_energy_and_motion": "Y 82%, Au 18%"}, {"frequency_cm-1": 166, "symmetry": "A2u", "allowed_in": "infrared", "gruneisen_parameter": 2.1, "slope_cm-1_per_GPa": 3.2, "kinetic_energy_and_motion": "Y 82%, Au 18%"}], "bulk_modulus_GPa": 105, "percent_change_of_axes_for_1_percent_of_volume": {"a": 0.4, "c": 0.2}}, "ground_state": {"method": "r²SCAN", "program": "dft", "energy_above_hull_meV_per_atom": 0, "magnetic_order": "none"}, "notes_on_the_results": {"notes": ["If it's really a metal, free electrons largely hide the infrared lines.", "A separate calculation of its harmonic spectrum, by frozen waves, found no imaginary mode at its own wavevectors."]}, "run_times": {"this_property": ["r²SCAN relaxation in a fixed cell, 5 runs (3 atoms, 3,888 k-points): from 5 s (1 step) to 11 s (3 steps) on 16 vCPUs (AMD EPYC), summing to 38 s.", "r²SCAN DFPT Γ-point phonons with their ground state, 3 runs (3 atoms, 3,888 k-points): 2.6 to 3.1 min each on 16 vCPUs (AMD EPYC), summing to 8.4 min.", "Together these used 2.4 vCPU-hours."]}}